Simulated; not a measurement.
{"formula": "Cs4CdBi2", "space_group": "R-3m", "property": "relaxed structure and formation energy", "method": {"name": "r²SCAN+rVV10", "program": "dft"}, "notes": ["The values with spin–orbit coupling rest on a further run, with no atom moved. All the others leave it out.", "The hull is built from a list of measured and predicted phases of these elements, in the same method. Most of those were relaxed by a learned potential and then loosely by DFT, which in a few left the potential's cell as it was.", "Without spin–orbit coupling, which lowers free atoms of Tl, Pb, Bi and Po, the cohesive energy is too high.", "A label such as Cs1 counts that element's sites, in the structure's order.", "The formation energy is relative to bcc Cs, hcp Cd and rhombohedral Bi.", "Our list of phases has no other structure of this formula, so none was compared.", "Without spin–orbit coupling, the gap in r²SCAN+rVV10 of a compound of Pb, Bi or Po can be far wider than the real one, as it is in PbTe and Bi₂Te₃.", "With spin–orbit coupling a gap in r²SCAN+rVV10 is usually too narrow, so it needn't be nearer the real one than the gap without."], "structure": {"cell": {"a": 6.586, "c": 31.517}, "sites": [["Cs", "6c", 0, 0, 0.2078], ["Cs", "6c", 0, 0, 0.3763], ["Cd", "3a", 0, 0, 0], ["Bi", "6c", 0, 0, 0.0865]], "relaxed_in": "r²SCAN+rVV10", "before_relaxation": {"source": "a calculated one from the Open Quantum Materials Database", "space_group": "R-3m", "cell": {"a": 6.723, "c": 31.799}, "sites": [["Cs", "6c", 0, 0, 0.2089], ["Cs", "6c", 0, 0, 0.3833], ["Cd", "3a", 0, 0, 0], ["Bi", "6c", 0, 0, 0.0876]]}}, "values": {"formation_energy_eV_per_atom": -0.51, "energy_above_hull_meV_per_atom": 0, "cohesive_energy_eV_per_atom": 1.87, "band_gap_eV": 0.7, "gap_is_direct": false, "least_direct_gap_eV": 0.93, "density_g_per_cm3": 4.47, "volume_Å3_per_atom": 56.37, "magnetic_order": "none", "formation_energy_with_spin_orbit_eV_per_atom": -0.51, "band_gap_with_spin_orbit_eV": 0.53, "least_direct_gap_with_spin_orbit_eV": 0.53, "dimensions_of_bonding": 3, "is_polar": false, "nearest_neighbours_Å": {"Cd–Bi": 2.73, "Cs–Bi": 3.82, "Cs–Cd": 4.04}, "neighbours": {"Cs1": "4 Bi (1 at 3.82 and 3 at 4.00 Å) and 6 Cs (3 at 4.60 and 3 at 4.61 Å)", "Cs2": "3 Cd at 4.04 Å, 3 Bi at 4.04 Å and 6 Cs (3 at 4.61 and 3 at 4.67 Å)", "Cd": "2 Bi at 2.73 Å (180° apart) and 6 Cs at 4.04 Å", "Bi": "1 Cd at 2.73 Å and 7 Cs (1 at 3.82, 3 at 4.00 and 3 at 4.04 Å)"}, "lowest_mixture_of_other_formulas": [{"formula": "Cs3Bi", "space_group": "Fm-3m", "share_of_atoms": 0.571, "formation_energy_eV_per_atom": -0.538, "structure_is_from": "the Materials Project"}, {"formula": "CsCdBi", "space_group": "P4/nmm", "share_of_atoms": 0.429, "formation_energy_eV_per_atom": -0.449, "structure_is_from": "OQMD"}], "energy_above_that_mixture_meV_per_atom": -10}, "notes_on_the_results": {"notes": ["DFT reaches this structure both by itself and after a learned potential has taken the relaxation's first steps. No distortion of lower symmetry was looked for, except any that an order of spins or orbitals brings, so the crystal may be unstable against one.", "The relaxed crystal is itself among the listed phases, one from OQMD.", "No moments survive from a start with parallel spins.", "The band gap is indirect, from the zone-boundary point k = (0.5, 0, 0.5) to Γ. The least direct gap lies at Γ. Here k is in the reciprocal axes of the conventional cell.", "Spin–orbit coupling changes the gap by at most a third, and on average narrows the direct gaps by under a third of the least one, so the bands are taken not to be inverted by it."], "on_the_method": {"known_error": "On compounds with a large volume per atom in our tests, it missed measured formation enthalpies by 0.06 eV per atom and volumes by 1.7% on average. Its competing phases and elements may have used any of our builds. Put on one zero, their energies agreed within 0.13 meV per atom in nine of ten, but about one magnetic run in fifty ended in another state."}}, "run_times": {"relaxation_and_ground_state": ["The learned potential PET-MAD, first guess at the structure, which DFT may not use (7 atoms): 16 s on 4 vCPUs (Intel Xeon).", "r²SCAN+rVV10 single point, 5 runs (7 atoms): from 8 s (32 k-points) to 12 s (128 k-points) on 4 vCPUs (Intel Xeon), summing to 52 s.", "r²SCAN+rVV10 relaxation, 2 runs (7 atoms): 18 s (25 k-points, 5 steps) and 29 s (49 k-points, 7 steps) on 4 vCPUs (Intel Xeon).", "r²SCAN+rVV10 relaxation (7 atoms, 108 k-points, 2 steps): 6 s on 16 vCPUs (Intel Xeon).", "r²SCAN+rVV10 single point with band energies (7 atoms, 64 k-points, bands at 51 k-points): 7 s on 16 vCPUs (Intel Xeon).", "r²SCAN+rVV10 single point with band energies, 2 runs (7 atoms, 64 k-points): 13 s (bands at 11 k-points) and 15 s (bands at 19 k-points) on 4 vCPUs (Intel Xeon).", "r²SCAN+rVV10+SOC single point with band energies, 2 runs (7 atoms, 32 k-points): 10 s (bands at 10 k-points) and 14 s (with a search for the band edges over many further k-points) on 16 vCPUs (Intel Xeon).", "Together these used 19 vCPU-minutes."]}}